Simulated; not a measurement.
{"formula": "Ba2HfTiO6", "space_group": "P4mm", "property": "point defect", "of": {"defect": "Hf on Ti's site"}, "method": {"name": "DD-RSH-CAM supercell at one k-point, with the atoms held where r²SCAN left them after a search in PBEsol, and corrected for its size", "program": "VASP 6.6.1, with our DFT code for the band gap and the permittivities, and pydefect 0.10.1 for the correction"}, "notes": ["Charges from +2 to −2 were calculated, in a supercell of 80 atoms whose images lie 11.5 Å apart. There, at one mean-value k-point, away from Γ, VASP relaxed 17 defect structures with PBEsol, and then, with r²SCAN, the best at each charge that the defect held. A relaxation stops, often at its first step in the second functional, once it is predicted to gain under 4 meV more in the first or 8 meV in the second, and that gain is counted. One that runs out of steps may have up to 50 meV left. The size correction (after Kumagai and Oba) uses a static permittivity of 24 to 56 by axis.", "Where Hf has a partly filled d or f shell, its levels are less sure, since its structures and spins come from semilocal functionals, and a hybrid too can misplace such a shell.", "An electron that might trap itself beside it wasn't sought. This Hf has no valence electron left to give once the defect's charge is 0, so at +2 the further holes are on the host's atoms. Only the nearest neighbours are listed, so longer bonds may be left out.", "The remaining notes are on the crystal's structure and ground state.", "The gap in r²SCAN is typically 20 to 30% too narrow, by our tests."], "caution": "Some of these results are doubtful; see the notes after them.", "structure": {"cell": {"a": 5.75, "c": 4.173}, "sites": [["Ba", "2c", 0.5, 0, 0], ["Hf", "1a", 0, 0, 0.4912], ["Ti", "1b", 0.5, 0.5, 0.529], ["O", "1a", 0, 0, 0.9874], ["O", "1b", 0.5, 0.5, 0.9613], ["O", "4d", 0.257, 0.257, 0.4826]], "relaxed_in": "r²SCAN", "starting_structure": "a calculated one, made by putting other elements into a structure from the Materials Project or the Crystallography Open Database and relaxing it with the learned potential PET-OMat"}, "values": {"host_band_gap_eV": 5.23, "stable_charges": null, "transition_levels": [{"charges": "+2/+1", "above_valence_band_eV": null, "below_conduction_band_eV": null}, {"charges": "+1/0", "above_valence_band_eV": null, "below_conduction_band_eV": null}]}, "ground_state": {"method": "r²SCAN", "program": "our DFT code", "energy_above_hull_meV_per_atom": 2, "magnetic_order": "none"}, "notes_on_the_results": {"notes": ["VASP then ran DD-RSH-CAM on three of the defect's structures and on the perfect cell, with the atoms held. Those are the states that were stable in r²SCAN or might become so, with any other spin that lay lowest in PBEsol but that neither of the two could hold, and the hybrid hasn't tested any other charge. The valence-band top is the perfect cell's highest level, moved by r²SCAN's step from its k-point to the true top, and the gap of 5.2 eV is DD-RSH-CAM's by our DFT code. These values leave out spin–orbit coupling, which hardly changes the ground state's gap. DD-RSH-CAM's share of exact exchange falls from 100% at short range to 21% at long range, which is the inverse of the crystal's electronic permittivity, and is half way between at 0.3 Å. Where a band edge is made of d levels whose shell isn't full, DD-RSH-CAM's gap can be far too wide: by 1 to 3 eV in the monoxides from MnO to NiO (Liu et al., 2020, J. Phys.: Condens. Matter 32, 015502). In our tests it is 0.7 eV too wide in TiO₂, whose shell is empty, and in LiCoO₂, whose cobalt has no moment, it is 6.5 eV where HSE06 gives 4.2.", "The study in r²SCAN has these doubts. A hole traps itself beside it by 0.35 eV, and in the perfect crystal by 0.26 eV, so the defect hardly binds it, and the energy and levels at a charge of +1 aren't counted. The hybrid ran only on its structures, so a level beside a charge of +1 isn't settled here either.", "As the Fermi level rises through the gap, the defect's charge seems to go from +2 to +1, then 0. (+2/+1) isn't settled, and came out 0.77 eV above the valence-band top and 4.46 eV below the conduction-band bottom. (+1/0) isn't settled, and came out 1.03 eV above the valence-band top and 4.20 eV below the conduction-band bottom. No negative state was found to be stable in the gap.", "Counting from the valence-band top, the study from r²SCAN's energies, in HSE06's gap of 4.1 eV, has (+1/0) at 0.35 eV. That puts (+1/0) 3.70 eV below HSE06's conduction-band bottom. That study's energy at a charge of +1 isn't plain r²SCAN's, whose self-interaction tends to spread a carrier. The trapped hole's energy is taken from its orbital, as calculated in the same structure without that carrier. Not all of that study's levels are settled.", "At a charge of 0, it has 6 O at 2.00 to 2.23 Å, where Ti had 6 O at 1.80 to 2.37 Å. At a charge of +1, with one unpaired electron and 76% of the atoms' spin on one O, it has 6 O at 2.03 to 2.17 Å, where Ti had 5 O at 1.80 to 1.99 Å, and lies 0.3 Å off the site. At a charge of +2, it has 6 O at 1.95 to 2.15 Å, where Ti had 5 O at 1.80 to 1.99 Å, and lies 0.4 Å off the site, and one O atom has moved 1.2 Å off its site, and two O have formed a bond of 1.53 Å.", "At a charge of +2, DD-RSH-CAM leaves a force of 1.2 eV/Å, net of any in the perfect cell, on an atom, so that state might gain up to some tenths of an eV by relaxing. With self-interaction taken out, the study in r²SCAN traps a hole 0.35 eV from the valence-band top, at a charge of +1. Methods can differ by half an eV or more on such a carrier, even on one structure."], "on_the_method": {"known_error": "This sort of defect wasn't checked systematically, but donors' levels deeper than 0.1 eV were 0.4 eV from measured ones on average, and anion vacancies' 0.2 eV."}}, "run_times": {"this_property": ["Our DFT code, r²SCAN DFPT permittivity and Born charges with their ground state (10 atoms, 175 k-points, further k-points of its own for the field's response): 14 s on 16 vCPUs (AMD EPYC).", "Our DFT code, RPA@r²SCAN dielectric matrix at one q-point with its ground state (10 atoms, 4 k-points, 1,238 empty bands, 150 eV screening cutoff): 19 s on 16 vCPUs (Intel Xeon).", "Our DFT code, DD-RSH-CAM single point (10 atoms, 64 k-points): 18 s on 16 vCPUs (AMD EPYC).", "Our DFT code, DD-RSH-CAM's screened stand-in single point with band energies (10 atoms, 64 k-points, bands at 1 k-point): 32 s on 16 vCPUs (AMD EPYC).", "Our DFT code, r²SCAN single point (10 atoms, 72 k-points): 6 s on 4 vCPUs (AMD EPYC 9R45).", "Our DFT code, HSE06 single point with band energies (10 atoms, 64 k-points, bands at 1 k-point): 40 s on 16 vCPUs (AMD EPYC).", "Our DFT code, r²SCAN single point with band energies (10 atoms, 175 k-points, bands at 4 k-points): 6 s on 4 vCPUs (AMD EPYC 9R45).", "Our DFT code, r²SCAN DFPT Γ-point phonons, permittivity and Born charges with their ground state (10 atoms, 175 k-points, further k-points of its own for the field's response): 68 s on 4 vCPUs (AMD EPYC 9R45).", "pydefect, finite-size charge corrections, 22 runs: 2 to 3 s each on 4 vCPUs (AMD EPYC), summing to 53 s.", "Its runs, timed or not, include those on the perfect crystal, and the semilocal search for the defect's structures."]}}